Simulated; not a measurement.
{"formula": "CoPtGe2", "space_group": "Pmc2_1", "property": "orbital make-up of the electronic states", "method": {"name": "r²SCAN, with Löwdin's projections of the states", "program": "our DFT code", "known_error": "In our tests on 61 crystals, our DFT code and VASP agreed within 0.05 eV on a centre and 1 point on a share nine times in ten, but another choice of orbitals often changes a share by 10 to 60% of itself, and typically moves a centre by 0.1 eV, or by 0.3 for an early metal's d and 0.7 for a metal's p."}, "notes": ["Our DFT code projects the states on free atoms' orbitals, made orthogonal by Löwdin's method, and our own script averages over energy, so counts and shares are approximate.", "A shell's centre is the mean energy of the middle 80% of its filled states, over all its element's atoms, and its marks are the means around their 10% and 90% points. Its count includes its share of the bonds, so a formally empty shell has one too.", "Energies are from the Fermi level, and states are counted down to −12 eV, or −17 for Ge 4s and Ge 4p. A shell may have gaps between its marks, so its centre is a mean and needn't be a level. Weight in a distant band can pull a mark far out, and the centre too.", "Densities of states are of both spins, and are converged to about 5%, except beside narrow peaks and in dips. Those at the Fermi level are averaged over about 0.1 eV, so beside a steep edge they take in its tail.", "The rest of the states lies in shells that aren't named, such as most elements' outer s, or in no orbital, as between the atoms. Most metals' empty p shells aren't projected on, so their neighbours' counts and shares take in part of that weight.", "These states are calculated without spin–orbit coupling, which would split Pt 5d.", "The remaining notes are on the crystal's structure and ground state.", "r²SCAN puts the magnetic metals Cr, Fe and Co too low in energy beside many of their compounds, so one that has been made can seem unstable, most of all where that element is among its competing phases."], "values": {"filled_shells": {"Co 3d": {"electrons_per_atom": 8.0, "centre_eV": -1.83, "lower_mark_eV": -3.8, "upper_mark_eV": -0.8}, "Pt 5d": {"electrons_per_atom": 8.9, "centre_eV": -4.12, "lower_mark_eV": -6.6, "upper_mark_eV": -1.9}, "Ge 4s": {"electrons_per_atom": 1.5, "centre_eV": -9.14, "lower_mark_eV": -11.7, "upper_mark_eV": -3.6}, "Ge 4p": {"electrons_per_atom": 2.7, "centre_eV": -4.15, "lower_mark_eV": -8.3, "upper_mark_eV": -1.2}}, "states_at_the_fermi_level_per_eV_per_atom": 0.17, "mean_states_per_eV_per_atom_in_ranges_from_the_fermi_level": {"−1.5 to 0 eV": 0.83, "−0.3 to 0 eV": 0.18, "0 to 0.3 eV": 0.26, "0 to 1.5 eV": 0.34}, "shares_at_the_fermi_level_percent": {"Co 3d": 46, "Ge 4p": 30, "Pt 5d": 13, "Ge 4s": 6, "the rest": 5}, "states_at_the_fermi_level_per_eV_per_atom_of_its_element": {"Co 3d": 0.31, "Pt 5d": 0.086, "Ge 4s": 0.02, "Ge 4p": 0.1}}, "structure": {"cell": {"a": 3.525, "b": 6.123, "c": 5.399}, "sites": [["Co", "2a", 0, 0.0432, 0], ["Pt", "2b", 0.5, 0.4375, -0.002], ["Ge", "2a", 0, 0.3095, 0.3177], ["Ge", "2b", 0.5, 0.1406, 0.6963]], "relaxed_in": "r²SCAN", "starting_structure": "a guess, made by putting other elements into a structure that a learned potential had relaxed, and scaling its cell"}, "ground_state": {"method": "r²SCAN", "program": "our DFT code", "energy_above_hull_meV_per_atom": 8, "magnetic_order": "none"}, "notes_on_the_results": {"notes": ["Within 1.5 eV of the Fermi level the density of states, per eV and atom and averaged over about 0.1 eV, is highest (1.66) at −1.25 eV. It stays above half of that from −1.93 to −0.63 eV, which reaches beyond those 1.5 eV. Within 1.5 eV of the Fermi level it is lowest (0.17) at the Fermi level.", "The remaining notes are on the crystal's structure and ground state.", "The crystal lies 8 meV per atom above another structure of this formula, one built by analogy with a form of RhPtGe₂, in space group P2_1/m."]}, "run_times": {"this_property": ["Our DFT code, r²SCAN single point with density of states (8 atoms, 420 k-points, 2,508-point k-mesh for the density of states): 37 s on 16 vCPUs (AMD EPYC)."]}}